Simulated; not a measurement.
{"material": "amorphous Ti₀.₈Nb₀.₂O₂.₁ on SiGe₃", "family": "amorphous insulators on silicon, germanium and other cubic channels", "design": {"channel": "SiGe3", "host": "Ti", "guest": "Nb", "share": 0.2, "nitrogen": 0}, "what": "one periodic stack of amorphous Ti₀.₈Nb₀.₂O₂.₁ and SiGe₃(001), with two interfaces", "formula": "Nb8Ti32Ge64O100Si24", "method": "A stack is periodic, with two abrupt interfaces on SiGe₃(001), and has no native oxide, interlayer, hydrogen or fixed charge. The insulator has just enough extra anions to take the electrons of the faces' cut bonds. The channel is an unstrained, ordered cell of eight atoms, and not a random alloy. The insulator was melted and quenched between the faces by the learned potential PET-MAD, with every mass set to 25 u, under restraints that keep the channel whole, its back bonds free of anions, the anions apart and the film unpolarised. Then r²SCAN relaxed it for up to about eight steps at one k-point, with the channel's inner planes held, and lined up the two sides by the potentials at their atoms. The insulator's edges are medians over 6 cells of the glass alone, which PET-MAD quenched and r²SCAN relaxed. They are from PBE0 with 1/ε∞ of exact exchange, in one snapshot of PET-MAD's zero-point and 300 K vibrations. The channel's edges are HSE06's at r²SCAN's lattice, with the valence edge raised as spin–orbit coupling raises r²SCAN's. The code is our DFT code, but for the channel's lattice and spin–orbit shift and the glass's ε∞, which are VASP's.", "check_against_measurements": {"summary": "This method failed its check, against internal photoemission from one group on 12 channels and photoemission from seven groups on silicon. Between channels, a change in the insulator's conduction edge over the channel's valence edge was 0.68 eV off (root mean square), where 0.5 was allowed and predicting no change gives 0.70. A change of insulator was 0.69 eV off for electrons, against 0.64, and 0.87 for holes, against 0.92. Without silica, both were about twice as far off as predicting no change. Against internal photoemission, the conduction edges of insulators other than silica lay 0.5 eV too low on silicon, on average, and 0.5 eV too high on germanium. Barriers for holes were 0.7 eV too high on average, and Al₂O₃'s and HfO₂'s on silicon 0.9 to 2.3 eV too high. Nine of the alloy channels weren't compared, SiGe among them. The channel's gap, which the barrier for electrons subtracts, is unchecked, as are the density, the permittivity and the bonds.", "properties": {}}, "caveats": ["The potential feels no long-range field, and it sets where the ions near the interface end up, and so the interface's dipole. Melting eight pairs again in r²SCAN moved their mean barriers by up to 0.7 eV, and the standard errors leave that out.", "A stack has a gap if r²SCAN gives it over 0.3 eV at its one k-point. The others are averaged in, and the mean is unsound if they are the majority.", "By our own rule, a cell is partly crystallised if its cations' strongest Bragg peak is over half a perfect crystal's. Glassy ones have 0.15 to 0.4 of it, and some lie between.", "The hybrid's gaps of these glasses can miss those of real films by about 2 eV either way. Silica's is 9.9 eV against a measured 8.9 (Afanas'ev and Stesmans, 2000)."], "this_stack": {"electron_barrier_ev": 1.087, "hole_barrier_ev": 2.766, "r2scan_gap_at_one_k_point_ev": 0.983}, "mean_of_all_stacks": {"electron_barrier_ev": 0.629, "hole_barrier_ev": 3.224, "percent_with_a_gap": 100.0}, "partly_crystallised": false, "strongest_bragg_peak_of_the_cations": 0.221, "mean_atom_of_the_channel_faces": {"bonds_to_insulator_anions": 2.0, "bonds_to_insulator_cations": 0.0, "bonds_along_the_face": 0.0, "share_with_under_four_bonds": 0.062}, "largest_force_left_ev_angstrom": 0.047, "quench_ps": 14.1, "structure_from_learned_potential": {"lattice_angstrom": [[11.229, 0.0, 0.0], [0.0, 11.229, 0.0], [0.0, 0.0, 32.712]], "sites_fractional": [["Ge", 0.9803, 0.9907, 0.4242], ["Ge", 0.262, 0.2722, 0.4305], ["Ge", 0.9752, 0.478, 0.4286], ["Ge", 0.2714, 0.7648, 0.4315], ["Ge", 0.4781, 0.9805, 0.4292], ["Ge", 0.7743, 0.2551, 0.4213], ["Ge", 0.4874, 0.47, 0.4316], ["Ge", 0.7691, 0.7831, 0.4307], ["Ge", 0.3657, 0.1222, 0.3876], ["Ge", 0.3789, 0.6197, 0.389], ["Ge", 0.8772, 0.1207, 0.3775], ["Ge", 0.8651, 0.6258, 0.3885], ["Si", 0.1271, 0.383, 0.3863], ["Si", 0.13, 0.8753, 0.3881], ["Si", 0.6267, 0.3724, 0.3858], ["Si", 0.6263, 0.8817, 0.3864], ["Si", 0.2463, 0.9981, 0.3442], ["Si", 0.2513, 0.5025, 0.3446], ["Si", 0.7448, 0.9971, 0.3416], ["Si", 0.7462, 0.4998, 0.3444], ["Ge", 0.0085, 0.2553, 0.3425], ["Ge", 0.0012, 0.7489, 0.3461], ["Ge", 0.4987, 0.2472, 0.3449], ["Ge", 0.5032, 0.7496, 0.3455], ["Ge", 0.1264, 0.1236, 0.3004], ["Ge", 0.3736, 0.3764, 0.3004], ["Ge", 0.1264, 0.6236, 0.3004], ["Ge", 0.3736, 0.8764, 0.3004], ["Ge", 0.6264, 0.1236, 0.3004], ["Ge", 0.8736, 0.3764, 0.3004], ["Ge", 0.6264, 0.6236, 0.3004], ["Ge", 0.8736, 0.8764, 0.3004], ["Ge", 0.0014, 0.9986, 0.2565], ["Ge", 0.2486, 0.2514, 0.2565], ["Ge", 0.0014, 0.4986, 0.2565], ["Ge", 0.2486, 0.7514, 0.2565], ["Ge", 0.5014, 0.9986, 0.2565], ["Ge", 0.7486, 0.2514, 0.2565], ["Ge", 0.5014, 0.4986, 0.2565], ["Ge", 0.7486, 0.7514, 0.2565], ["Ge", 0.3736, 0.1236, 0.2136], ["Ge", 0.3736, 0.6236, 0.2136], ["Ge", 0.8736, 0.1236, 0.2136], ["Ge", 0.8736, 0.6236, 0.2136], ["Si", 0.1264, 0.3764, 0.2136], ["Si", 0.1264, 0.8764, 0.2136], ["Si", 0.6264, 0.3764, 0.2136], ["Si", 0.6264, 0.8764, 0.2136], ["Si", 0.2486, 0.9986, 0.1716], ["Si", 0.2486, 0.4986, 0.1716], ["Si", 0.7486, 0.9986, 0.1716], ["Si", 0.7486, 0.4986, 0.1716], ["Ge", 0.0014, 0.2514, 0.1716], ["Ge", 0.0014, 0.7514, 0.1716], ["Ge", 0.5014, 0.2514, 0.1716], ["Ge", 0.5014, 0.7514, 0.1716], ["Ge", 0.1264, 0.1236, 0.1287], ["Ge", 0.3736, 0.3764, 0.1287], ["Ge", 0.1264, 0.6236, 0.1287], ["Ge", 0.3736, 0.8764, 0.1287], ["Ge", 0.6264, 0.1236, 0.1287], ["Ge", 0.8736, 0.3764, 0.1287], ["Ge", 0.6264, 0.6236, 0.1287], ["Ge", 0.8736, 0.8764, 0.1287], ["Ge", 0.0009, 0.004, 0.0835], ["Ge", 0.2443, 0.2519, 0.0857], ["Ge", 0.9942, 0.5093, 0.0846], ["Ge", 0.2456, 0.7529, 0.0838], ["Ge", 0.499, 0.0043, 0.0864], ["Ge", 0.7457, 0.2519, 0.0836], ["Ge", 0.5051, 0.4988, 0.0833], ["Ge", 0.7496, 0.7524, 0.0849], ["Ge", 0.3635, 0.1176, 0.0445], ["Ge", 0.3717, 0.6224, 0.0427], ["Ge", 0.8696, 0.1259, 0.0405], ["Ge", 0.8434, 0.6031, 0.038], ["Si", 0.1257, 0.3856, 0.0456], ["Si", 0.1288, 0.8843, 0.0394], ["Si", 0.6274, 0.3745, 0.038], ["Si", 0.6282, 0.8864, 0.0458], ["Si", 0.2768, 0.983, 0.9963], ["Si", 0.2715, 0.4734, 0.0035], ["Si", 0.7655, 0.9784, 0.0004], ["Si", 0.7381, 0.4191, 0.977], ["Ge", 0.98, 0.2849, 0.0045], ["Ge", 0.9612, 0.7713, 0.0149], ["Ge", 0.4763, 0.2541, 0.0026], ["Ge", 0.4838, 0.7778, 0.0071], ["O", 0.2978, 0.0899, 0.7009], ["Ti", 0.4191, 0.1603, 0.6617], ["Ti", 0.4853, 0.9626, 0.5901], ["Ti", 0.9768, 0.8589, 0.762], ["O", 0.9423, 0.2077, 0.7991], ["O", 0.7655, 0.4119, 0.8329], ["O", 0.0435, 0.1629, 0.7113], ["O", 0.383, 0.5062, 0.7344], ["Ti", 0.8968, 0.1632, 0.7465], ["Ti", 0.9407, 0.4552, 0.5244], ["O", 0.7365, 0.1535, 0.4593], ["O", 0.3394, 0.4379, 0.6088], ["O", 0.0504, 0.6045, 0.8568], ["O", 0.3987, 0.6441, 0.5448], ["O", 0.8942, 0.8151, 0.8697], ["Ti", 0.2052, 0.0838, 0.589], ["O", 0.7589, 0.6844, 0.6207], ["O", 0.9217, 0.7477, 0.7238], ["O", 0.2324, 0.5187, 0.9587], ["O", 0.7388, 0.9715, 0.5191], ["O", 0.6415, 0.6413, 0.546], ["O", 0.4915, 0.3328, 0.8323], ["O", 0.7978, 0.5008, 0.6694], ["O", 0.6762, 0.6948, 0.7062], ["O", 0.418, 0.8449, 0.8243], ["O", 0.3794, 0.8698, 0.4482], ["Ti", 0.2936, 0.6306, 0.746], ["O", 0.613, 0.3991, 0.7569], ["O", 0.8671, 0.8786, 0.9897], ["Nb", 0.9118, 0.5037, 0.8355], ["O", 0.1518, 0.6369, 0.7193], ["O", 0.9995, 0.0203, 0.7695], ["Ti", 0.6737, 0.1615, 0.9258], ["O", 0.4846, 0.0934, 0.8017], ["Ti", 0.3349, 0.72, 0.8554], ["O", 0.5953, 0.8447, 0.569], ["Ti", 0.0557, 0.8139, 0.8529], ["O", 0.6882, 0.1948, 0.7914], ["O", 0.1802, 0.741, 0.5681], ["O", 0.6454, 0.9098, 0.8453], ["O", 0.4928, 0.0243, 0.6401], ["O", 0.1995, 0.4873, 0.5363], ["O", 0.2664, 0.6263, 0.8039], ["O", 0.1581, 0.2453, 0.566], ["O", 0.6019, 0.1397, 0.8772], ["O", 0.4518, 0.7028, 0.8911], ["Ti", 0.6327, 0.4887, 0.5263], ["Ti", 0.5063, 0.8172, 0.7754], ["O", 0.3911, 0.7563, 0.7425], ["O", 0.5649, 0.7352, 0.9633], ["O", 0.7036, 0.036, 0.9608], ["Ti", 0.6158, 0.0958, 0.7508], ["O", 0.5286, 0.2565, 0.6222], ["O", 0.8796, 0.4007, 0.9874], ["O", 0.5675, 0.9382, 0.7487], ["O", 0.031, 0.4499, 0.8029], ["Nb", 0.5864, 0.6289, 0.9201], ["O", 0.8843, 0.3527, 0.4413], ["Ti", 0.7435, 0.4205, 0.7144], ["O", 0.8345, 0.2952, 0.7209], ["O", 0.1066, 0.8977, 0.7173], ["O", 0.0378, 0.2437, 0.9558], ["O", 0.6318, 0.7172, 0.7878], ["Ti", 0.7622, 0.7852, 0.8417], ["Ti", 0.6507, 0.1012, 0.5032], ["O", 0.951, 0.5424, 0.5715], ["O", 0.0684, 0.7844, 0.7984], ["Ti", 0.9058, 0.6809, 0.5969], ["Nb", 0.1603, 0.0628, 0.7288], ["Ti", 0.1726, 0.5148, 0.8313], ["Nb", 0.9685, 0.2596, 0.9035], ["O", 0.89, 0.8768, 0.4447], ["O", 0.0122, 0.5214, 0.4789], ["O", 0.8264, 0.8419, 0.7859], ["Nb", 0.7761, 0.691, 0.7525], ["O", 0.2244, 0.6994, 0.4775], ["O", 0.3101, 0.2942, 0.9134], ["O", 0.6392, 0.2646, 0.5218], ["O", 0.7863, 0.4689, 0.5142], ["O", 0.4903, 0.4878, 0.9211], ["Nb", 0.3575, 0.2469, 0.815], ["O", 0.5232, 0.0442, 0.4753], ["O", 0.5694, 0.4225, 0.5747], ["O", 0.3715, 0.3727, 0.9914], ["O", 0.3241, 0.9786, 0.573], ["O", 0.3778, 0.2787, 0.7597], ["O", 0.5424, 0.1843, 0.7123], ["Nb", 0.5113, 0.0098, 0.852], ["Ti", 0.4867, 0.4173, 0.6317], ["Ti", 0.0624, 0.1122, 0.8179], ["O", 0.9607, 0.2908, 0.525], ["O", 0.708, 0.5392, 0.9527], ["O", 0.8105, 0.5298, 0.7507], ["Ti", 0.3322, 0.4498, 0.9185], ["O", 0.2538, 0.0623, 0.9557], ["O", 0.6949, 0.3054, 0.9503], ["Ti", 0.2451, 0.8381, 0.6068], ["O", 0.5338, 0.5938, 0.6261], ["O", 0.8682, 0.7823, 0.5552], ["O", 0.3886, 0.2872, 0.5409], ["O", 0.0589, 0.973, 0.8476], ["Ti", 0.2441, 0.6428, 0.5296], ["O", 0.2288, 0.7683, 0.6567], ["O", 0.0001, 0.7214, 0.6402], ["O", 0.552, 0.0852, 0.5586], ["O", 0.3027, 0.171, 0.6239], ["O", 0.0108, 0.0842, 0.4663], ["O", 0.8321, 0.1693, 0.9039], ["O", 0.4435, 0.9883, 0.9047], ["O", 0.2397, 0.3598, 0.8264], ["O", 0.201, 0.2337, 0.4786], ["Ti", 0.2681, 0.3656, 0.5654], ["O", 0.8381, 0.6433, 0.8162], ["Ti", 0.5125, 0.6934, 0.5804], ["O", 0.3701, 0.8759, 0.9885], ["Ti", 0.6431, 0.3357, 0.8081], ["O", 0.9389, 0.4158, 0.8884], ["O", 0.7749, 0.0654, 0.7347], ["O", 0.2806, 0.5444, 0.8753], ["Ti", 0.3597, 0.1305, 0.918], ["O", 0.2008, 0.121, 0.7844], ["O", 0.6913, 0.6791, 0.88], ["O", 0.3945, 0.3316, 0.6757], ["O", 0.3759, 0.3685, 0.4472], ["O", 0.0767, 0.2004, 0.8676], ["Nb", 0.0727, 0.1738, 0.5104], ["Ti", 0.5314, 0.2533, 0.5629], ["O", 0.0994, 0.0454, 0.5433], ["Ti", 0.6776, 0.6039, 0.6588], ["O", 0.7113, 0.7502, 0.4787], ["Ti", 0.0937, 0.7507, 0.6845], ["O", 0.1487, 0.9691, 0.6215], ["O", 0.5484, 0.505, 0.4791], ["O", 0.5874, 0.4472, 0.6819], ["O", 0.2078, 0.7907, 0.8759], ["Ti", 0.4672, 0.3682, 0.7238], ["O", 0.3431, 0.1272, 0.8595], ["Ti", 0.7268, 0.814, 0.5309], ["O", 0.4125, 0.8055, 0.6073], ["O", 0.4938, 0.1813, 0.9532]]}, "structure_after_r2scan": {"lattice_angstrom": [[11.229, 0.0, 0.0], [0.0, 11.229, 0.0], [0.0, 0.0, 32.712]], "sites_fractional": [["Ge", 0.978, 0.9877, 0.4227], ["Ge", 0.2625, 0.273, 0.4278], ["Ge", 0.9761, 0.4783, 0.4272], ["Ge", 0.2733, 0.7645, 0.4301], ["Ge", 0.4767, 0.9793, 0.4269], ["Ge", 0.7749, 0.2555, 0.4211], ["Ge", 0.4878, 0.469, 0.4295], ["Ge", 0.7679, 0.781, 0.429], ["Ge", 0.3649, 0.1214, 0.3866], ["Ge", 0.3795, 0.6202, 0.3882], ["Ge", 0.8751, 0.1199, 0.3772], ["Ge", 0.8647, 0.6247, 0.3879], ["Si", 0.1271, 0.3838, 0.3856], ["Si", 0.1303, 0.8751, 0.3881], ["Si", 0.6275, 0.3712, 0.3855], ["Si", 0.6266, 0.8817, 0.3858], ["Si", 0.2455, 0.9972, 0.3434], ["Si", 0.2518, 0.5024, 0.3437], ["Si", 0.7444, 0.9968, 0.3407], ["Si", 0.7463, 0.499, 0.3437], ["Ge", 0.0078, 0.2549, 0.3421], ["Ge", 0.0012, 0.7491, 0.3455], ["Ge", 0.499, 0.247, 0.3442], ["Ge", 0.5037, 0.75, 0.3445], ["Ge", 0.1264, 0.1236, 0.3004], ["Ge", 0.3736, 0.3764, 0.3004], ["Ge", 0.1264, 0.6236, 0.3004], ["Ge", 0.3736, 0.8764, 0.3004], ["Ge", 0.6264, 0.1236, 0.3004], ["Ge", 0.8736, 0.3764, 0.3004], ["Ge", 0.6264, 0.6236, 0.3004], ["Ge", 0.8736, 0.8764, 0.3004], ["Ge", 0.0014, 0.9986, 0.2565], ["Ge", 0.2486, 0.2514, 0.2565], ["Ge", 0.0014, 0.4986, 0.2565], ["Ge", 0.2486, 0.7514, 0.2565], ["Ge", 0.5014, 0.9986, 0.2565], ["Ge", 0.7486, 0.2514, 0.2565], ["Ge", 0.5014, 0.4986, 0.2565], ["Ge", 0.7486, 0.7514, 0.2565], ["Ge", 0.3736, 0.1236, 0.2136], ["Ge", 0.3736, 0.6236, 0.2136], ["Ge", 0.8736, 0.1236, 0.2136], ["Ge", 0.8736, 0.6236, 0.2136], ["Si", 0.1264, 0.3764, 0.2136], ["Si", 0.1264, 0.8764, 0.2136], ["Si", 0.6264, 0.3764, 0.2136], ["Si", 0.6264, 0.8764, 0.2136], ["Si", 0.2486, 0.9986, 0.1716], ["Si", 0.2486, 0.4986, 0.1716], ["Si", 0.7486, 0.9986, 0.1716], ["Si", 0.7486, 0.4986, 0.1716], ["Ge", 0.0014, 0.2514, 0.1716], ["Ge", 0.0014, 0.7514, 0.1716], ["Ge", 0.5014, 0.2514, 0.1716], ["Ge", 0.5014, 0.7514, 0.1716], ["Ge", 0.1264, 0.1236, 0.1287], ["Ge", 0.3736, 0.3764, 0.1287], ["Ge", 0.1264, 0.6236, 0.1287], ["Ge", 0.3736, 0.8764, 0.1287], ["Ge", 0.6264, 0.1236, 0.1287], ["Ge", 0.8736, 0.3764, 0.1287], ["Ge", 0.6264, 0.6236, 0.1287], ["Ge", 0.8736, 0.8764, 0.1287], ["Ge", 0.0012, 0.0029, 0.0836], ["Ge", 0.2447, 0.251, 0.0855], ["Ge", 0.995, 0.5076, 0.0844], ["Ge", 0.2462, 0.7514, 0.0838], ["Ge", 0.4992, 0.0033, 0.0867], ["Ge", 0.746, 0.2508, 0.0838], ["Ge", 0.5046, 0.4976, 0.0831], ["Ge", 0.7502, 0.7521, 0.0851], ["Ge", 0.362, 0.1142, 0.0439], ["Ge", 0.3707, 0.6194, 0.0414], ["Ge", 0.8685, 0.123, 0.04], ["Ge", 0.8398, 0.5972, 0.0382], ["Si", 0.1245, 0.3821, 0.0444], ["Si", 0.1267, 0.8801, 0.0389], ["Si", 0.6261, 0.371, 0.0376], ["Si", 0.6266, 0.883, 0.0458], ["Si", 0.2762, 0.9763, 0.997], ["Si", 0.271, 0.4685, 0.0022], ["Si", 0.7631, 0.9746, 0.0008], ["Si", 0.7363, 0.4107, 0.9768], ["Ge", 0.9788, 0.2802, 0.0037], ["Ge", 0.9522, 0.7697, 0.0179], ["Ge", 0.4748, 0.2495, 0.0017], ["Ge", 0.4851, 0.7736, 0.0066], ["O", 0.2865, 0.0786, 0.6983], ["Ti", 0.412, 0.1475, 0.6598], ["Ti", 0.4834, 0.9527, 0.5879], ["Ti", 0.9701, 0.8443, 0.761], ["O", 0.936, 0.1941, 0.7973], ["O", 0.7629, 0.3939, 0.8295], ["O", 0.033, 0.1478, 0.7096], ["O", 0.3745, 0.4879, 0.7344], ["Ti", 0.8865, 0.1477, 0.7449], ["Ti", 0.9396, 0.4531, 0.5225], ["O", 0.7412, 0.1585, 0.4613], ["O", 0.3314, 0.4288, 0.6091], ["O", 0.0449, 0.5869, 0.8553], ["O", 0.3978, 0.6305, 0.5425], ["O", 0.8868, 0.7955, 0.8684], ["Ti", 0.2021, 0.0739, 0.585], ["O", 0.7518, 0.676, 0.6199], ["O", 0.9162, 0.7313, 0.7231], ["O", 0.2305, 0.5123, 0.9572], ["O", 0.7337, 0.9667, 0.517], ["O", 0.6397, 0.6252, 0.5453], ["O", 0.4886, 0.3166, 0.8316], ["O", 0.7878, 0.483, 0.666], ["O", 0.6708, 0.6793, 0.7055], ["O", 0.4132, 0.8297, 0.8238], ["O", 0.3826, 0.8671, 0.4475], ["Ti", 0.2888, 0.6155, 0.7454], ["O", 0.6072, 0.3819, 0.7553], ["O", 0.8636, 0.8744, 0.9895], ["Nb", 0.909, 0.4867, 0.8327], ["O", 0.1516, 0.6266, 0.7167], ["O", 0.9927, 0.0059, 0.768], ["Ti", 0.6708, 0.1516, 0.9254], ["O", 0.484, 0.0777, 0.8008], ["Ti", 0.329, 0.7066, 0.8556], ["O", 0.5913, 0.8339, 0.5652], ["Ti", 0.0476, 0.7997, 0.8518], ["O", 0.688, 0.1784, 0.7887], ["O", 0.1791, 0.7333, 0.5653], ["O", 0.6406, 0.8949, 0.8431], ["O", 0.4904, 0.0129, 0.638], ["O", 0.1938, 0.48, 0.535], ["O", 0.2615, 0.6134, 0.8032], ["O", 0.1517, 0.2378, 0.5656], ["O", 0.5992, 0.1247, 0.8764], ["O", 0.4415, 0.6911, 0.8925], ["Ti", 0.6301, 0.4697, 0.5246], ["Ti", 0.5018, 0.8006, 0.7754], ["O", 0.3895, 0.7383, 0.7417], ["O", 0.5647, 0.7313, 0.9618], ["O", 0.6999, 0.0275, 0.9604], ["Ti", 0.6103, 0.0778, 0.7494], ["O", 0.5231, 0.2462, 0.6213], ["O", 0.8788, 0.3958, 0.986], ["O", 0.5615, 0.9201, 0.7474], ["O", 0.0289, 0.4357, 0.7999], ["Nb", 0.5824, 0.6189, 0.9202], ["O", 0.8896, 0.3501, 0.4392], ["Ti", 0.7358, 0.4051, 0.7122], ["O", 0.824, 0.2773, 0.7177], ["O", 0.0997, 0.8852, 0.7153], ["O", 0.0338, 0.235, 0.9547], ["O", 0.628, 0.7013, 0.787], ["Ti", 0.7546, 0.7683, 0.84], ["Ti", 0.6484, 0.1, 0.5019], ["O", 0.9467, 0.5378, 0.5705], ["O", 0.0628, 0.7695, 0.797], ["Ti", 0.8991, 0.6746, 0.5957], ["Nb", 0.1516, 0.0506, 0.7274], ["Ti", 0.169, 0.5008, 0.8306], ["Nb", 0.965, 0.2443, 0.9025], ["O", 0.889, 0.8735, 0.4436], ["O", 0.0095, 0.5233, 0.4778], ["O", 0.8195, 0.8261, 0.7843], ["Nb", 0.7722, 0.6739, 0.7511], ["O", 0.2273, 0.694, 0.4757], ["O", 0.3086, 0.2827, 0.9107], ["O", 0.6287, 0.2676, 0.5207], ["O", 0.7846, 0.46, 0.5117], ["O", 0.4878, 0.4774, 0.9202], ["Nb", 0.3535, 0.232, 0.8149], ["O", 0.524, 0.0487, 0.4722], ["O", 0.5624, 0.4129, 0.5752], ["O", 0.3703, 0.3679, 0.9886], ["O", 0.3238, 0.9694, 0.5698], ["O", 0.3723, 0.2591, 0.7591], ["O", 0.537, 0.1667, 0.7113], ["Nb", 0.5075, 0.9959, 0.8516], ["Ti", 0.48, 0.4071, 0.6309], ["Ti", 0.0547, 0.0984, 0.8164], ["O", 0.9629, 0.2904, 0.5228], ["O", 0.7041, 0.5299, 0.9518], ["O", 0.8069, 0.5118, 0.7482], ["Ti", 0.3304, 0.4377, 0.9183], ["O", 0.253, 0.0541, 0.9556], ["O", 0.696, 0.2953, 0.95], ["Ti", 0.2456, 0.8293, 0.6036], ["O", 0.5278, 0.584, 0.6251], ["O", 0.8633, 0.7771, 0.5545], ["O", 0.3797, 0.2796, 0.5405], ["O", 0.0483, 0.9576, 0.8461], ["Ti", 0.2437, 0.634, 0.5271], ["O", 0.2274, 0.7624, 0.6543], ["O", 0.9958, 0.7157, 0.6383], ["O", 0.5502, 0.0791, 0.5567], ["O", 0.2999, 0.159, 0.6213], ["O", 0.0054, 0.0854, 0.4642], ["O", 0.828, 0.1552, 0.9025], ["O", 0.4394, 0.9763, 0.9044], ["O", 0.2358, 0.345, 0.8249], ["O", 0.2006, 0.2325, 0.4761], ["Ti", 0.26, 0.359, 0.5652], ["O", 0.8327, 0.6265, 0.8138], ["Ti", 0.5134, 0.6802, 0.5777], ["O", 0.3718, 0.8721, 0.9878], ["Ti", 0.6393, 0.318, 0.8063], ["O", 0.9342, 0.3983, 0.8854], ["O", 0.7687, 0.046, 0.7324], ["O", 0.2772, 0.5292, 0.8741], ["Ti", 0.3589, 0.1191, 0.918], ["O", 0.1929, 0.107, 0.7833], ["O", 0.6799, 0.6622, 0.8772], ["O", 0.3883, 0.3157, 0.675], ["O", 0.3764, 0.3675, 0.4452], ["O", 0.073, 0.1834, 0.8665], ["Nb", 0.0734, 0.1724, 0.5072], ["Ti", 0.523, 0.2458, 0.5623], ["O", 0.1087, 0.0388, 0.5373], ["Ti", 0.6718, 0.5919, 0.6572], ["O", 0.709, 0.7445, 0.477], ["Ti", 0.0938, 0.7414, 0.682], ["O", 0.1435, 0.9587, 0.6166], ["O", 0.5497, 0.4984, 0.4777], ["O", 0.578, 0.4344, 0.6812], ["O", 0.1992, 0.7758, 0.8748], ["Ti", 0.4598, 0.351, 0.7234], ["O", 0.3413, 0.1105, 0.8581], ["Ti", 0.724, 0.8099, 0.5285], ["O", 0.412, 0.7969, 0.6046], ["O", 0.4917, 0.1741, 0.9521]]}, "definitions": "The barrier for holes is the channel's valence edge less the insulator's, and that for electrons is the insulator's conduction edge less the channel's. By our own rule, the glass's valence edge passes over one filled level for every 20 anions, which in oxides usually puts it 0.2 to 0.7 eV under the highest, and with nitrogen can put it further. Its conduction edge passes over up to as many empty levels that are spread over fewer than ten atoms.", "run_times": ["r²SCAN and HSE06 on the channel's crystal in our DFT code (8 atoms): 227 s on 16 vCPUs (AMD EPYC).", "melt, quench and vibrations of the glass with PET-MAD, 6 runs (93 atoms): 1,350 to 1,424 s each on 4 vCPUs (AMD EPYC).", "r²SCAN relaxation of the glass in our DFT code, 6 runs (93 atoms): 85 to 488 s each on 16 vCPUs (AMD EPYC, Intel Xeon).", "levels of the glass in our DFT code, once with HSE06 and twice with dielectric-dependent PBE0, 6 runs (93 atoms): 209 to 400 s each on 16 vCPUs (AMD EPYC, Intel Xeon).", "melt and quench of the insulator on the channel with PET-MAD, 10 runs (228 atoms): 442 to 1,619 s each on 16 vCPUs (AMD EPYC, Intel Xeon).", "r²SCAN relaxation of the stack in our DFT code, 10 runs (228 atoms): 303 to 795 s each on 16 vCPUs (Intel Xeon)."]}